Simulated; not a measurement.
{"property": "capture of carriers at a defect's level", "host": "monoclinic HfO₂", "formula": "HfO2", "space_group": "P2_1/c", "defect": "C on a site of O next to an interstitial Cu", "symbol": "C_O–Cu_i", "level": "(+2/+1)", "lies_on": "site 2 of O's 2 kinds (3 Hf at a mean 2.08 Å in the crystal)", "method": "Every value is calculated by DFT, and not measured, in our plane-wave PAW DFT code. Each is under its method's name: the screened hybrid HSE06; DD-r²SCAN, which is r²SCAN with a share of 1/ε∞ = 0.22 of unscreened exact exchange; the middle-range hybrid HISS; or plain r²SCAN, whose gap is too narrow. The cell has 144 sites, on r²SCAN's lattice, with one mean-value k-point and smooth cutoffs centred on 510 eV (HSE06 and HISS) and 540 eV (DD-r²SCAN and r²SCAN). Each charge's start came from a search of many sites, shapes and spins in r²SCAN and HSE06, on an earlier build. HSE06 relaxed those starts. To find two states that a downhill path joins, one charge's structure is then given the other charge and relaxed. Each method relaxed both states at those spins, and followed each along the line through the minima, with closed shells kept unpolarised. Lower electronic states were searched for at both minima's structures, and not at the other points. The points take a looser SCF tolerance than the default, which moved a test's energy by under 0.2 meV. Where the carrier leaves its orbital on the defect, the difference of the two curves is extended as a straight line. Levels have Kumagai and Oba's correction (Phys. Rev. B 89, 195205), and count from that method's own band edges. The ions beyond the cell are added, as a second vibration that a point charge displaces, to the relaxation energies, Huang–Rhys factors, light, barriers and cross-sections. Cross-sections follow Alkauskas, Yan and Van de Walle (Phys. Rev. B 90, 075202), on each method's anharmonic curves. All take HSE06's electron–phonon coupling with the bands within 26 meV of the edge, uncorrected for the cell's charge, and a point charge's Sommerfeld factor at HSE06's harmonic mean mass. That analysis is by our own code. There is no spin–orbit coupling, dispersion term, vibrational entropy or narrowing of the gap by vibrations.", "lab_check": {"result": "This kind missed most of the marks that were set before it was compared with measurements. Only its levels passed. The figures are HSE06's, mostly for Si, Ge and GaN, and no gate oxide or silicon nitride was checked.", "levels": "Passed in HSE06 and DD-r²SCAN, and missed in the other two. 55 of 57 were found, and missed by 0.13 eV on average (10% of the gap), and by up to 0.67. DD-r²SCAN's missed by 0.13, HISS's by 0.18 and r²SCAN's by 0.28. Differences within a host missed by 0.14 eV, which is 90% of their mean size, though those over 0.2 eV had the right sign in 93% of pairs. The only three in oxides (Ga₂O₃ and ZnO) were all about 0.4 eV too shallow (34 to 71% of their depth). HSE06's gaps of GaN and AlN are 8% too narrow, and the other hybrids' 5 to 16% too wide. Oxides' gaps may be further off.", "relaxation_energies": "Missed. 20 were too large by 0.17 eV on average (53% of the measured mean), as an offset and not a factor, and the other hybrids' were larger still. In GaN about 0.07 eV of that comes from how the measured ones are defined. Changes within a host were good to 28%, and those over 0.1 eV had the right sign in 96% of pairs. Ten phonon energies were 37% too low, largely as they leave out the ions beyond the cell.", "light": "Missed. All 16 energies were too low, by 0.45 eV on average (17%; DD-r²SCAN's missed by 12% and HISS's by 11%) and by up to 1.3 in ZnO, though changes over 0.2 eV within a host all had the right sign. Ten widths in GaN were within 11% on average, but their order was unreliable.", "cross_sections": "Missed badly. 30 of 44 got a value. The 16 that release under three times their relaxation energy were off by a median factor of 10, and by up to 10⁵. The other 14 were off by a median factor of about 6,000, and by up to 10¹⁰ or more, nearly all too low, as were all 7 at attractive centres.", "barriers": "Missed. The cross-sections' own had a value for only 11, which missed by 0.02 eV on average, or as much as their size. Of the 16 classical barriers on the curves, 8 were under 0.1 eV, and the rest were 0.12 to 2.3 eV. So a high barrier or a small cross-section here doesn't show that the real capture is slow."}, "known_error": "A random sample, of 69 levels of 25 defects, was repeated in HSE06 in a cell about twice as large, at one k-point. In gaps over 2 eV the levels moved by 0.3% of the gap on average, the relaxation energies by 1.5% of their mean and the barriers by 5% of theirs. In narrower gaps those were 1.3%, 7% and 27%, the last mostly in a few cases. Cross-sections typically moved under twofold, but at worst by over 10⁵ (in Ge). By the later, fuller set of those repeats, about one in nine distances between the minima, and one in seven Huang–Rhys factors, moved by 10% or more. Searching 26 crossings in all coordinates changed their barriers by about 20% of their mean, and lowered 5 by over 0.1 eV. In a small cell, VASP's HSE06 repeated 172 sums of the two relaxation energies to 0.3% of their mean in the wider gaps, and to 0.5% in the narrower. In one more it ended in another electronic state, and was 55% higher. A barrier that rests on an extended curve is rough. Searching 61 defects again, with three times the random moves, found a lower state at 7 of their 183 stable charges (4%).", "definitions": "Q is the mass-weighted distance along the straight line from the higher charge's minimum (x = 0) to the lower's (x = 1). A charge's relaxation energy is its energy at the other's structure above its own minimum. Its phonon energy is from the cell's curvature along Q about that minimum, and its Huang–Rhys factor counts the phonons in its relaxation. A barrier on the curves is the least classical energy at which the two states meet, with the carrier at its band's edge. Tunnelling or a crossing off the line can make a real activation energy far lower, and a repulsive centre's field adds to it. Marcus's is (released − λ)²/4λ, for the mean relaxation energy λ, where the two are within twofold. A capture is inverted if it releases more than the final charge's relaxation energy. Light's energies are vertical ones, between the level and that band's edge. They're given where they lie in the gap and both charges keep the carrier on the defect, and don't show that it glows. A width is at half height, for a Gaussian. It takes one vibration along the line for all those in the cell, and so is narrower than they would give wherever soft and stiff ones both take part. A cross-section is for direct capture by many phonons alone, into one final structure, and is the coefficient over √(3kT/m), with the density-of-states mass. It leaves out capture through excited or hydrogen-like states, other vibrations, Auger capture and light, so a real one can be far larger. The carrier is taken to be in its band, though many oxides trap holes by themselves. A host's atom between the sites, with an empty site beside it, has sometimes just swung aside by about 1 Å, with its bonds whole. A small v is a vacancy.", "notes_with_values_in_HSE06_unless_they_name_another_method": ["In this host HSE06 traps a hole with no defect, about 0.11 eV from its band's edge. So a defect binds one only by as much as its level is deeper than that.", "Some of these results are doubtful; see the notes after them."], "band_gap_eV": {"HSE06": 5.72, "DD-r²SCAN": 6.58, "HISS": 6.58, "r²SCAN": 4.59}, "level_above_valence_band_eV": {"HSE06": 2.35, "DD-r²SCAN": 2.74, "HISS": 2.85, "r²SCAN": 1.8}, "distance_between_the_minima_u½Å": {"HSE06": 2.27, "DD-r²SCAN": 2.28, "HISS": 2.32, "r²SCAN": 2.24}, "longest_move_of_an_atom_Å": {"HSE06": 0.18, "DD-r²SCAN": 0.17, "HISS": 0.17, "r²SCAN": 0.18}, "part_of_each_relaxation_energy_from_ions_beyond_the_cell_eV": 0.28, "states": [{"charge": 2, "net_spin_μB": 1, "structure_in_HSE06": "One C lies on a 3-fold site of O, with 1 Cu at 1.86 Å, 3 Hf at 2.21 to 2.37 Å and 6 O at 2.59 to 2.76 Å. Those two atoms are 1.86 Å apart.", "relaxation_energy_eV": {"HSE06": 1.0, "DD-r²SCAN": 1.01, "HISS": 1.06, "r²SCAN": 0.93}, "phonon_energy_meV": {"HSE06": 36, "DD-r²SCAN": 36, "HISS": 36, "r²SCAN": 35}, "Huang_Rhys_factor": {"HSE06": 23.0, "DD-r²SCAN": 24.0, "HISS": 25.0, "r²SCAN": 22.0}}, {"charge": 1, "net_spin_μB": 2, "structure_in_HSE06": "One Cu lies between the sites, with 1 C at 1.90 Å, 4 O at 1.95 to 2.53 Å and 2 Hf at 2.53 to 2.55 Å. One C lies on a 3-fold site of O, with 1 Cu at 1.90 Å, 3 Hf at 2.16 to 2.24 Å and 5 O at 2.66 to 2.79 Å. Those two atoms are 1.90 Å apart.", "relaxation_energy_eV": {"HSE06": 1.03, "DD-r²SCAN": 1.04, "HISS": 1.07, "r²SCAN": 0.95}, "phonon_energy_meV": {"HSE06": 34, "DD-r²SCAN": 34, "HISS": 35, "r²SCAN": 32}, "Huang_Rhys_factor": {"HSE06": 25.0, "DD-r²SCAN": 25.0, "HISS": 26.0, "r²SCAN": 24.0}}], "electron_capture": {"reaction": "C_O–Cu_i(+2) + e⁻ → C_O–Cu_i(+1)", "centre": "attractive", "energy_released_eV": {"HSE06": 3.37, "DD-r²SCAN": 3.84, "HISS": 3.72, "r²SCAN": 2.78}, "Marcus's_barrier_eV": {"HSE06": 1.36, "DD-r²SCAN": 1.92, "HISS": 1.66, "r²SCAN": 0.9}, "emitted_light_eV": {"HSE06": 2.34, "DD-r²SCAN": 2.79, "HISS": 2.65, "r²SCAN": 1.83}, "its_width_at_0_K_eV": {"HSE06": 0.53, "DD-r²SCAN": 0.53, "HISS": 0.53, "r²SCAN": 0.51}, "absorbed_light_that_frees_the_carrier_eV": {"HSE06": 4.37, "DD-r²SCAN": 4.85, "HISS": 4.78, "r²SCAN": 3.72}, "doubts_on_the_cross_section": "In HSE06 the capture releases over three times its relaxation energy, where one vibration gives far too little, and other routes usually take over. An attractive centre often captures much faster through its hydrogen-like states.", "direct_multiphonon_cross_section_at_300_K_cm²": {"HSE06": "under 1e-24", "DD-r²SCAN": "under 1e-24", "HISS": "under 1e-24", "r²SCAN": 6.5e-23}, "in_HSE06": {"coupling_eV_per_u½Å": 0.0055, "coupling_taken_at": "C_O–Cu_i(+1)", "Sommerfeld_factor_at_300_K": 21.0}}, "hole_capture": {"reaction": "C_O–Cu_i(+1) + h⁺ → C_O–Cu_i(+2)", "centre": "repulsive", "energy_released_eV": {"HSE06": 2.35, "DD-r²SCAN": 2.74, "HISS": 2.85, "r²SCAN": 1.8}, "Marcus's_barrier_eV": {"HSE06": 0.44, "DD-r²SCAN": 0.72, "HISS": 0.75, "r²SCAN": 0.2}, "emitted_light_eV": {"HSE06": 1.35, "DD-r²SCAN": 1.73, "HISS": 1.8, "r²SCAN": 0.87}, "its_width_at_0_K_eV": {"HSE06": 0.5, "DD-r²SCAN": 0.51, "HISS": 0.52, "r²SCAN": 0.49}, "absorbed_light_that_frees_the_carrier_eV": {"HSE06": 3.38, "DD-r²SCAN": 3.79, "HISS": 3.93, "r²SCAN": 2.75}, "doubts_on_the_cross_section": "With the coupling at C_O–Cu_i(+1) instead, HSE06 gives 2e-23 cm².", "direct_multiphonon_cross_section_at_300_K_cm²": {"HSE06": 2.4e-22, "DD-r²SCAN": "under 1e-24", "HISS": "under 1e-24", "r²SCAN": 1e-19}, "in_HSE06": {"coupling_eV_per_u½Å": 0.023, "coupling_taken_at": "C_O–Cu_i(+2)", "Sommerfeld_factor_at_300_K": 0.0014, "coefficient_at_300_K_cm³_per_s": 1.6e-15, "cross_section_cm²": {"150 K": 5.9e-24, "450 K": 3.5e-21}, "its_activation_energy_near_300_K_eV": 0.16}}, "agreement_between_methods": {"the_level_lies": {"in the gap's lower half": "HSE06, DD-r²SCAN, HISS and r²SCAN"}, "the_lower_barrier_on_the_curves_is": {"the hole's": "HSE06, DD-r²SCAN, HISS and r²SCAN"}, "the_electron's_capture_is": {"inverted": "HSE06, DD-r²SCAN, HISS and r²SCAN"}, "the_hole's_capture_is": {"inverted": "HSE06, DD-r²SCAN, HISS and r²SCAN"}, "range_of_λ_among_the_hybrids_as_percent_of_its_mean": 5}, "atoms_in_HSE06": {"orbital_that_takes_the_carrier": "By Löwdin's projections at x = 0.5 and one k-point, which can make like atoms differ, it has 34% on Cu1 (mostly d), 24% on C1 (mostly p), 11% on O2 (mostly p) and 11% on O1 (mostly p), and 1% on the half of the atoms that is furthest from the defect.", "bonds_and_near_distances_that_change_most_Å_from_+2_to_+1": ["O2–Cu1 1.848 → 2.006", "Hf3–C1 2.369 → 2.241", "O1–Cu1 1.840 → 1.959", "O9–Hf3 2.095 → 2.158", "Hf5–O2 2.223 → 2.165", "Hf6–O2 2.168 → 2.111"], "columns": "atom | place at x = 0, in Å from the defect's middle | move to x = 1, in Å | moments at x = 0 and 1, in μB | Bader charges likewise", "nearest_atoms": ["C1 | 0.01 0.43 -0.83 | -0.06 -0.02 -0.06 | 0.68 0.71 | -1.06 -1.35", "Cu1 | -0.01 -0.43 0.83 | 0.05 0.07 0.02 | -0.06 0.54 | 0.93 0.84", "O1 | -0.54 1.16 1.59 | -0.06 0.12 0.12 | 0.01 0.11 | -1.26 -1.32", "O2 | 0.42 -2.03 0.01 | 0.04 -0.10 -0.01 | -0.01 0.11 | -1.27 -1.32", "O3 | -0.06 -1.30 2.55 | 0.01 0.01 0.01 | -0.02 0.03 | -1.33 -1.35", "Hf1 | -1.42 2.02 -0.28 | 0.03 -0.04 0.01 | 0.05 0.08 | 2.69 2.66", "Hf2 | 1.91 -0.71 -0.87 | -0.07 0.00 -0.02 | 0.04 0.06 | 2.64 2.62", "Hf3 | -0.84 -0.29 -2.92 | 0.03 0.05 0.03 | 0.11 0.12 | 2.73 2.70", "Hf4 | -1.96 -0.24 2.48 | 0.03 0.01 -0.01 | 0.00 0.00 | 2.73 2.72", "O4 | 2.31 0.78 0.66 | -0.02 0.00 0.01 | 0.03 0.02 | -1.40 -1.40", "O5 | -2.40 0.89 -1.90 | -0.05 0.00 -0.01 | 0.02 0.02 | -1.41 -1.41", "O6 | -2.39 -1.69 0.95 | 0.00 0.00 0.00 | 0.00 0.00 | -1.41 -1.41", "O7 | 0.92 -1.36 -2.63 | 0.01 -0.01 -0.04 | 0.02 0.01 | -1.35 -1.36", "O8 | 0.38 3.01 0.02 | 0.01 0.00 0.01 | 0.04 0.04 | -1.35 -1.35", "Hf5 | 1.23 -2.89 1.90 | -0.01 0.01 -0.01 | 0.00 0.00 | 2.78 2.77", "Hf6 | -1.32 -3.28 -0.29 | 0.03 0.01 0.00 | 0.00 0.01 | 2.77 2.77", "O9 | -1.50 -1.72 -4.30 | 0.00 0.00 0.00 | 0.01 0.01 | -1.40 -1.41"]}, "curves_in_HSE06": {"columns": "x | Q in u½Å | the cell's energy in eV above its own minimum, of C_O–Cu_i(+2) | of C_O–Cu_i(+1). Brackets mark a point that the curve leaves out, as one charge's electrons are changing their state there or before it, and a dash one that wasn't obtained.", "points": ["-1.65 | -3.76 | 2.625 | (5.733)", "-1.25 | -2.84 | 1.420 | 4.032", "-0.84 | -1.92 | 0.618 | 2.646", "-0.43 | -0.97 | 0.152 | 1.552", "0.00 | 0.00 | 0.000 | 0.744", "0.25 | 0.57 | 0.048 | 0.413", "0.50 | 1.14 | 0.189 | 0.182", "0.75 | 1.70 | 0.414 | 0.045", "1.00 | 2.27 | 0.719 | 0.000", "1.44 | 3.27 | 1.420 | 0.136", "1.93 | 4.38 | 2.395 | 0.594", "2.43 | 5.53 | 3.625 | 1.395", "2.97 | 6.74 | (5.144) | 2.596"]}, "host_crystal": {"primitive_cell_Å": ["5.1136 0.0000 -0.0068", "0.0000 5.1816 0.0000", "-0.8647 0.0000 5.2237"], "supercell_matrix": [[-1, 2, -1], [1, 2, 1], [2, -1, -1]], "nearest_image_Å": 12.4, "means_over_directions_in_r²SCAN": {"optical_permittivity": 4.55, "static_permittivity": 17.6, "mean_longitudinal_optical_phonon_meV": 83}, "masses_of_one_band_and_valley_in_HSE06": {"electron": {"density_of_states": 1.6, "harmonic_mean": 1.3}, "hole": {"density_of_states": 3.1, "harmonic_mean": 2.7}}}, "notes_on_the_results": {"notes_with_values_in_HSE06_unless_they_name_another_method": ["This C_O–Cu_i(+2) lies 0.41 eV above the lowest that was found at that charge, and so is metastable. The level between the two charges' lowest states is at 2.76 eV from the valence band's edge.", "C_O–Cu_i(+1) is never the lowest charge (a negative U), by at least 0.23 eV: +2 and 0 are equal at 2.53 eV from the valence band's edge, though their lowest states and its own aren't all on one kind of site."]}, "run_times": ["HSE06 relaxation and search for lower electronic states in our DFT code, 4 runs (145 atoms): 36 to 96 s each on one H100.", "HSE06 in our DFT code: both charges' relaxations, the points of both curves, and the searches for lower electronic states (145 atoms): 377 s on one H100.", "HSE06 relaxation of the perfect supercell, and band edges in the primitive cell, in our DFT code (144 atoms): 19 s on one H200.", "HSE06 electron–phonon couplings with the band edges in our DFT code (145 atoms): 223 s on one H100.", "DD-r²SCAN in our DFT code: both charges' relaxations, the points of both curves, and the searches for lower electronic states (145 atoms): 464 s on one H100.", "DD-r²SCAN relaxation of the perfect supercell, and band edges in the primitive cell, in our DFT code (144 atoms): 17 s on one H200.", "HISS in our DFT code: both charges' relaxations, the points of both curves, and the searches for lower electronic states (145 atoms): 440 s on one H100.", "HISS relaxation of the perfect supercell, and band edges in the primitive cell, in our DFT code (144 atoms): 49 s on one H200.", "r²SCAN in our DFT code: both charges' relaxations, the points of both curves, and the searches for lower electronic states (145 atoms): 2,012 s on 32 vCPUs (AMD EPYC 9755).", "r²SCAN relaxation of the perfect supercell, and band edges in the primitive cell, in our DFT code (144 atoms): 20 s on 32 vCPUs (AMD EPYC)."]}